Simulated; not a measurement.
{"series": "Cr adatoms on α-quartz SiO₂(0001), with different endings", "what_changes": "the surface's ending", "about": "These values are gathered from the members' own records, and the series may have further members that aren't given here. A pair of members is compared in the methods that have both. The methods disagree on it if two put it in opposite orders, each by more than any stated margin, and it's otherwise too close to tell if one is within that margin. Signs are counted likewise. A percentage is null where the mean size is within the margin. Agreement between methods doesn't show that they're right.", "quantities": [{"quantity": "adsorption energy, in eV", "methods_and_checks": ["Plane-wave PAW in the DFT code. Sites and paths were searched on a learned potential that was corrected to each member's first method, and were converged in every semilocal one, while any hybrid's values are single points. An adsorption energy is from the clean slab and the free atom, and is negative where the atom binds. Against 26 measured adsorption energies of metal atoms, nearly all on metals, r²SCAN+rVV10's median error is 26% (0.53 eV; always guessing the measured median gives 15%), and it binds too strongly in 21. That misses our mark of 10%."], "members": [{"member": "bare α-quartz SiO₂(0001), closed by siloxane bridges", "note": "Its own record lists a doubt.", "r²SCAN+rVV10": -0.169, "rev-vdW-DF2": -0.161, "PBEsol": -0.042, "HSE06+D3(BJ)": -0.323}, {"member": "α-quartz SiO₂(0001) with 9.7 geminal silanols per nm²", "note": "Its own record lists a doubt, and the adatom is only metastable on the surface. The search's lowest site opens no bond of the surface's caps. A separate start, with the atom inside one of the surface's bonds to H, ended with one O–H bond open, 1.99 eV lower in r²SCAN+rVV10. So any barriers are those of a metastable adatom, and the barrier to that reaction wasn't calculated. Any adsorption energy in this series is that of the opened structure.", "r²SCAN+rVV10": -2.188, "rev-vdW-DF2": -2.14, "PBEsol": -2.259}], "agreement": {"margin": 0.02, "all methods": {"on_each_member's_sign": {"agree": 2, "disagree": 0}, "on_each_pair's_order": {"agree": 1, "disagree": 0}}, "rev-vdW-DF2 against r²SCAN+rVV10": {"on_each_member's_sign": {"agree": 2, "disagree": 0}, "on_each_pair's_order": {"agree": 1, "disagree": 0}, "mean_difference": 0.028, "mean_absolute_difference_as_percent_of_the_mean_size": 2.4, "mean_absolute_difference_in_changes_between_members_as_percent_of_their_mean_size": 2.0}, "PBEsol against r²SCAN+rVV10": {"on_each_member's_sign": {"agree": 2, "disagree": 0}, "on_each_pair's_order": {"agree": 1, "disagree": 0}, "mean_difference": 0.028, "mean_absolute_difference_as_percent_of_the_mean_size": 8.4, "mean_absolute_difference_in_changes_between_members_as_percent_of_their_mean_size": 9.8}}}]}